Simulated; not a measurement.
{"formula": "SmBO3", "space_group": "P-1", "property": "electric field gradients and quadrupole couplings", "method": {"name": "r²SCAN", "program": "our DFT code", "known_error": "In our tests on 74 crystals, 83 quadrupole couplings of various elements lay typically 10% from the measured ones, and within 25% four times in five, though small ones can be far off."}, "notes": ["The gradients are for atoms at rest. Vzz is the tensor's principal value of largest size. A coupling is the size of eQVzz/h, for the isotope's tabulated quadrupole moment Q (Stone, IAEA, INDC(NDS)-0833, 2021). A site's number counts its element's sites in the structure's order.", "Any hyperfine field from the 4f moments of Sm is left out.", "The remaining notes are on the crystal's structure and ground state.", "A measured crystal that otherwise matches it is reported with a distortion to a lower symmetry, which the calculated one lacks.", "A real form can lie above another if it is made at high pressure or temperature. DFT can also misrank two forms, as r²SCAN puts rutile above anatase, and hcp Co above bcc.", "Sm is calculated as trivalent, with its 4f electrons held in the core, so their moment and levels are left out. Its PAW file is pslibrary's, regenerated with an added f projector that was set by agreement with VASP.", "Sm's empty 4f level may really lie below the conduction band, and narrow the gap.", "The gap in r²SCAN is usually too narrow, unless a real 4f level lies inside it."], "caution": "Some of these results are doubtful; see the notes after them.", "values": {"sites": {"Sm1": {"Vzz_1e21_V_per_m2": null}, "Sm2": {"Vzz_1e21_V_per_m2": null}, "B1": {"Vzz_1e21_V_per_m2": 2.69, "asymmetry": 0.19, "Vzz_axis": "at 87° to its shortest bond (to O)", "isotope": "11B", "quadrupole_coupling_size_MHz": 2.64, "highest_NQR_line_MHz": 1.33}, "B2": {"Vzz_1e21_V_per_m2": 2.69, "asymmetry": 0.2, "Vzz_axis": "at 89° to its shortest bond (to O)", "isotope": "11B", "quadrupole_coupling_size_MHz": 2.64, "highest_NQR_line_MHz": 1.33}, "O1": {"Vzz_1e21_V_per_m2": -5.76, "asymmetry": 0.81, "isotope": "17O", "quadrupole_coupling_size_MHz": 3.56, "highest_NQR_line_MHz": 0.972}, "O2": {"Vzz_1e21_V_per_m2": -4.68, "asymmetry": 0.91, "isotope": "17O", "quadrupole_coupling_size_MHz": 2.9, "highest_NQR_line_MHz": 0.779}, "O3": {"Vzz_1e21_V_per_m2": 5.13, "asymmetry": 0.9, "isotope": "17O", "quadrupole_coupling_size_MHz": 3.17, "highest_NQR_line_MHz": 0.853}, "O4": {"Vzz_1e21_V_per_m2": 4.43, "asymmetry": 0.92, "isotope": "17O", "quadrupole_coupling_size_MHz": 2.74, "highest_NQR_line_MHz": 0.735}, "O5": {"Vzz_1e21_V_per_m2": -4.78, "asymmetry": 0.91, "isotope": "17O", "quadrupole_coupling_size_MHz": 2.96, "highest_NQR_line_MHz": 0.793}, "O6": {"Vzz_1e21_V_per_m2": -5.81, "asymmetry": 0.64, "isotope": "17O", "quadrupole_coupling_size_MHz": 3.59, "highest_NQR_line_MHz": 1.01}}}, "structure": {"cell": {"a": 6.234, "b": 6.487, "c": 6.492, "alpha": 93.09, "beta": 107.91, "gamma": 107.44}, "sites": [["Sm", "2i", 0.0589, 0.3455, 0.271], ["Sm", "2i", 0.4377, 0.2178, 0.8133], ["B", "2i", 0.0228, 0.7861, 0.2405], ["B", "2i", 0.4905, 0.2712, 0.2763], ["O", "2i", 0.0304, 0.0261, 0.7706], ["O", "2i", 0.0891, 0.3636, 0.6464], ["O", "2i", 0.1499, 0.717, 0.1281], ["O", "2i", 0.3752, 0.3845, 0.1279], ["O", "2i", 0.3781, 0.8343, 0.7971], ["O", "2i", 0.4541, 0.2661, 0.4708]], "relaxed_in": "r²SCAN", "starting_structure": "a measured one from the Crystallography Open Database"}, "ground_state": {"method": "r²SCAN", "program": "our DFT code", "energy_above_hull_meV_per_atom": 10, "magnetic_order_without_4f_moments": "none"}, "notes_on_the_results": {"notes": ["In 10²¹ V/m², Vzz comes out as +14.7 (asymmetry 0.43) at Sm1 and −10.8 (asymmetry 0.31) at Sm2. That isn't given as a value, since the 4f electrons are frozen as a round shell, which leaves out their own gradient.", "By Löwdin's projections, B1's p orbital along the axis of Vzz holds 0.53 electrons, and the two across it 0.65 each on average; B2's p orbital along the axis of Vzz holds 0.54 electrons, and the two across it 0.65 each on average. These counts move charge from anions to cations, so they compare only between sites with like neighbours, and to about 0.03 electron. In our tests an imbalance of under 0.2 electron followed the gradient poorly.", "Where the asymmetry is near 1, Vzz's sign and axis say little.", "The remaining notes are on the crystal's structure and ground state.", "The crystal's relaxation began in space group P1 with 20 atoms in the primitive cell, and ended within 0.03 Å of the higher symmetry of space group P-1.", "The crystal lies 10 meV per atom above another structure of this formula, one built by analogy with a form of GdBO₃, in space group C2/c."]}, "run_times": {"this_property": ["Our DFT code, r²SCAN single point with electric field gradients (20 atoms, 180 k-points): 13 s on 16 vCPUs (AMD EPYC).", "Our DFT code, r²SCAN single point (20 atoms, 180 k-points): 17 s on 16 vCPUs (AMD EPYC).", "Together these used 8.0 vCPU-minutes."]}}